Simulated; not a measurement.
{"material": "amorphous Si₇₆B₂₄ oxynitride with 5% N", "nominal_atomic_percent": {"B": 8.47, "N": 3.24, "O": 61.48, "Si": 26.82}, "how_its_cells_were_made": "The learned potential PET-MAD-S 1.6 cooled 6 melts of about 102 atoms (starting temperature 4400 to 4500 K) at 120 K/ps, with its pressure corrected to DFT's, to 45% of their starting temperature, and then to 300 K in a few ps. VASP, in r²SCAN+rVV10 without spin, then relaxed each glass's atoms and volume at 0 K. Springs kept the hot anions from pairing. So fast a quench leaves more disorder than a real glass has, and the composition may really crystallise or unmix.", "cell": "Number 4 of 6. One cell's values scatter about the glass's.", "atoms_in_the_cell": {"B": 9, "N": 3, "O": 63, "Si": 27}, "structure": {"method": "A learned potential's quench, last relaxed in r²SCAN+rVV10 by our DFT code.", "cubic_cell_side_angstrom": 11.165, "positions_angstrom": {"B": [[9.39, 0.03, 3.61], [3.53, 3.31, 4.57], [5.3, 3.82, 11.06], [10.41, 1.25, 9.72], [10.2, 9.96, 5.65], [6.82, 0.93, 10.11], [0.56, 8.27, 10.94], [7.53, 7.96, 9.27], [2.15, 1.61, 0.54]], "N": [[10.09, 8.65, 6.25], [10.11, 11.07, 2.37], [10.02, 5.6, 2.86]], "O": [[9.81, 1.87, 10.8], [7.29, 2.11, 10.61], [3.76, 5.96, 4.92], [0.28, 3.74, 7.05], [4.43, 6.12, 2.34], [10.17, 11.09, 9.44], [9.42, 8.33, 2.25], [1.61, 8.56, 10.12], [0.12, 9.25, 0.63], [8.07, 6.96, 7.02], [3.67, 8.59, 8.54], [1.66, 10.11, 7.98], [0.08, 2.0, 8.95], [6.28, 5.37, 5.94], [9.6, 2.2, 6.06], [6.38, 4.68, 11.01], [8.98, 4.68, 6.46], [7.59, 0.06, 9.42], [11.07, 10.91, 6.11], [10.77, 2.74, 2.48], [6.26, 8.28, 8.84], [8.58, 8.85, 9.15], [1.66, 5.79, 3.25], [2.45, 2.65, 5.06], [2.18, 2.94, 0.25], [11.0, 4.56, 0.67], [9.45, 10.2, 4.55], [5.4, 10.08, 7.03], [8.63, 7.17, 4.46], [5.51, 0.63, 10.33], [6.0, 1.98, 3.39], [7.41, 9.11, 5.79], [8.65, 3.55, 1.36], [4.73, 3.28, 5.2], [1.02, 0.92, 3.64], [8.7, 4.24, 10.06], [5.15, 2.75, 0.75], [6.98, 4.92, 8.32], [4.31, 4.13, 10.17], [3.63, 0.84, 3.55], [8.79, 10.0, 0.29], [5.78, 10.69, 4.4], [2.48, 0.21, 5.79], [2.19, 3.51, 8.86], [1.19, 7.54, 7.71], [7.41, 6.58, 2.16], [1.01, 1.03, 0.99], [6.28, 4.59, 3.35], [0.27, 6.58, 5.28], [3.42, 3.92, 3.34], [11.15, 4.8, 9.33], [5.89, 7.16, 4.15], [7.35, 3.02, 5.24], [3.25, 0.84, 0.39], [7.42, 0.54, 6.19], [11.13, 7.03, 10.93], [5.38, 0.21, 1.75], [7.74, 6.78, 9.97], [10.99, 4.14, 4.69], [2.07, 5.42, 10.74], [8.66, 1.14, 3.89], [4.97, 7.53, 6.65], [1.49, 8.94, 5.62]], "Si": [[0.6, 3.49, 8.58], [3.28, 5.54, 3.39], [1.41, 10.38, 6.41], [2.35, 1.15, 4.49], [6.02, 6.13, 2.89], [2.05, 8.66, 8.59], [4.83, 1.16, 0.53], [8.81, 10.28, 9.86], [5.21, 0.59, 3.31], [7.4, 5.21, 9.85], [9.92, 9.63, 1.41], [0.46, 7.84, 6.26], [5.2, 6.51, 5.47], [7.6, 5.41, 6.9], [2.73, 3.99, 10.3], [10.21, 3.7, 6.05], [10.08, 4.11, 1.91], [5.1, 8.66, 7.79], [8.87, 6.92, 2.87], [0.44, 5.51, 10.71], [6.08, 3.31, 4.29], [0.11, 1.2, 2.32], [8.62, 2.94, 11.01], [6.48, 10.41, 5.85], [8.24, 1.68, 5.37], [8.56, 7.98, 5.85], [0.19, 5.57, 4.02]]}}, "density": {"method": "The volume that VASP's r²SCAN+rVV10 gave after the learned potential's quench.", "known_error": "It was 4% from the measured density (root mean square) in 45 oxide glasses and dense films.", "g_per_cm3": 2.27}, "thermal_conductivity": {"method": "Calculated by the harmonic theory of Allen and Feldman, in r²SCAN+rVV10 without spin, by our plane-wave PAW DFT code. That relaxed the cell's atoms again at its volume, to 0.003 eV/Å, and found its force constants by perturbation theory, at 500 eV and Γ. They were interpolated to 4×4×4 wavevectors, with the long-ranged forces of the Born charges. A mode's diffusivity sums its couplings to the others by the heat flux, and we gave that sum's delta function a Gaussian's standard deviation of 1.6 meV, which is four spacings of the lower half of the modes. The modes have Bose–Einstein statistics, and the structure is frozen at every temperature. Anharmonicity, the long free paths of sound waves, any electrons' heat and a film's interfaces are left out.", "known_error": "It usually reads low, and it failed its check on films. For about 55 bulk oxide glasses at room temperature, it gave a median 0.8 of the measured value, and 0.65 to 1.1 for eight in ten. About a quarter of those were measured as diffusivities, which we multiplied by our own heat capacities. For 19 oxide and nitride films the median was 0.8 too, but that range was 0.5 to 1.6, and it predicted the changes between one laboratory's films no better than assuming none. In–Zn and In–Ga–Zn oxides read 0.45 to 0.75, and no oxide of Hf or Zr could be checked. Other temperatures are nearly unchecked, and the cold values can be much lower still, as Si₃N₄'s was at 100 K.", "at_300_k_w_per_m_k": 0.831, "along_x_y_and_z_at_300_k_w_per_m_k": [0.966, 0.881, 0.647], "by_temperature_w_per_m_k": {"100 K": 0.388, "150 K": 0.553, "200 K": 0.672, "250 K": 0.762, "300 K": 0.831, "400 K": 0.93, "500 K": 0.994, "600 K": 1.04}}, "dielectric_response": {"method": "Perturbation theory in r²SCAN+rVV10 by our DFT code, on a shifted 2×2×2 mesh, with the ions' part from the harmonic modes at Γ. One soft mode can dominate that part in a cell.", "known_error": "These weren't themselves checked against measurements. In 356 oxide cells both constants were a median 2% above those of a method in VASP, whose static constant erred by about 25% against measured oxides. That one was 1.6 to 1.8 times too high for five of nine films with much La or Zr, and only 0.4 to 0.6 of the four highest measured constants, those of Nb₂O₅, SrTa₂O₆, LaLuO₃ and a bismuth borate.", "electronic_dielectric_constant": 2.26, "static_dielectric_constant": 4.0, "mean_born_charges_e": {"B": 2.21, "N": -1.93, "O": -1.61, "Si": 3.22}}, "run_times": ["r²SCAN+rVV10 relaxation, perturbation theory with a field and Allen–Feldman sums in our DFT code (102 atoms): 373 s on 16 vCPUs (AMD EPYC)."]}